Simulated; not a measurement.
{"formula": "K2MnF5", "space_group": "C2/c", "property": "refractive index and optical absorption", "method": {"name": "r²SCAN+U by independent particles, moved to HSE06's gap, without excitons, local fields, phonons or spin–orbit coupling", "program": "dft", "known_error": "We have no test on magnets, and in our tests on 54 other crystals with direct gaps over 1.2 eV, it missed the refractive index measured below the gap by 3% on average."}, "notes": ["In a magnet one shift for all transitions is crude, and those within an ion's own shell, which colour many such crystals, are missing.", "The onsets share the error of HSE06's gap. In our tests on 44 magnetic insulators of 3d metals, HSE06 missed the measured gap, mostly an edge of absorption, by 0.7 eV on average, and was usually too wide.", "Coordinates of k are in the reciprocal axes of the conventional cell.", "The remaining notes are on the crystal's structure and ground state.", "In our tests on five chlorides and bromides, the gap in r²SCAN with a U was up to 1.5 eV too narrow. We have tested no fluoride, whose gap may be several eV too narrow.", "r²SCAN+U can choose the wrong magnetic order, or give one to a crystal that really has none."], "structure": {"cell": {"a": 11.673, "b": 5.738, "c": 8.243, "beta": 110.03}, "sites": [["K", "8f", 0.1638, 0.4608, 0.3318], ["Mn", "4a", 0, 0, 0], ["F", "4e", 0, 0.102, 0.25], ["F", "8f", 0.1177, 0.2333, 0.589], ["F", "8f", 0.1253, 0.2131, 0.0316]], "relaxed_in": "r²SCAN+U (U = 1.7 eV on Mn)", "starting_structure": "a calculated one from the Alexandria database"}, "values": {"refractive_index_at_long_wavelengths": 1.44, "electronic_permittivity": 2.08, "refractive_index_at_589_nm": 1.45, "refractive_index_at_589_nm_by_polarisation": {"along c": 1.41, "along b": 1.47, "perpendicular to the bc plane": 1.48}, "birefringence_at_long_wavelengths": 0.059, "birefringence_at_589_nm": 0.062, "abbe_number": 62, "onset_of_direct_absorption_at_1_per_μm_eV": 6.24, "onset_above_band_gap_eV": 2.2, "onset_of_direct_absorption_at_10_per_μm_eV": 6.91, "direct_absorption_at_589_nm_per_μm": 0, "efficiency_of_an_ideal_solar_cell_0.5_μm_thick_by_direct_absorption_percent": 0.0}, "measured": ["Measured on K2MnF5 (phase not stated): refractive index 1.446 (at 656 nm, greatest principal value).", "Measured on K2MnF5 (phase not stated): refractive index 1.436 (at 589 nm, middle principal value).", "Measured on K2MnF5 (phase not stated): refractive index 1.434 (at 656 nm, middle principal value).", "Measured on K2MnF5 (phase not stated): refractive index 1.407 (at 620 nm, least principal value).", "Measured on K2MnF5 (phase not stated): refractive index 1.447 (at 620 nm, greatest principal value)."], "ground_state": {"method": "r²SCAN+U", "program": "dft", "energy_above_hull_meV_per_atom": 0, "magnetic_order": "antiferromagnetic"}, "notes_on_the_results": {"notes": ["Every transition is moved up by 1.82 eV, which makes the least direct gap 4.06 eV, as in HSE06. The band gap in HSE06 is 4.04 eV, and without phonons nothing is absorbed between the two.", "The transition across r²SCAN+U's least direct gap, at the zone-boundary point k = (0.5, 0.5, −0.5), is forbidden or nearly so: its Kane energy 2|p|²/m is under 0.01 eV. No transition at that point up to 3.0 eV higher has a mean Kane energy of 1 eV.", "Direct absorption that is under 1 per μm, but can still matter in a thick piece, begins at the least direct gap of 4.06 eV.", "The polarisations' onsets lie close together: their spread, from where one reaches 1 per μm to where all do, is 0.07 eV.", "Up to 11 eV, the mean ε₂, smoothed by 0.1 eV, has 5 peaks, of which the lowest in energy and the most prominent are 1.7 at 7.1 eV, 2.5 at 8.2 eV, 1.5 at 9.1 eV and 1.4 at 9.6 eV."]}, "run_times": {"this_property": ["HSE06 single point with band energies (16 atoms, 30 k-points, bands at 4 k-points, spin-polarised): 50 s on 16 vCPUs (Intel Xeon).", "r²SCAN+U single point with independent-particle optics (16 atoms, 192 k-points, 132 bands, k·p interpolation between the k-points, spin-polarised): 48 s on 16 vCPUs (AMD EPYC).", "r²SCAN+U single point with independent-particle optics (16 atoms, 192 k-points, 1 k-point for the optics, 35 empty bands, spin-polarised): 30 s on 16 vCPUs (AMD EPYC).", "Together these used 34 vCPU-minutes."]}}